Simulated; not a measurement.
{"formula": "La2PdCu2", "space_group": "C2/m", "property": "plasma frequency and Fermi velocity", "method": {"name": "r²SCAN", "program": "The DFT code and BoltzTraP2 26.3.1", "known_error": "In our tests on 28 metals, its plasma frequencies missed the measured ones by 13% in the median and were mostly too high, most of all in the magnets Fe and FeSn, at 1.7 and 2.6 times the measured."}, "notes": ["BoltzTraP2 interpolated the bands from 2017 irreducible k-points. The sums over the Fermi surface are at 300 K, without spin–orbit coupling. The plasma frequency is Drude's, unscreened. All electrons are taken to have one mean free path λ, which isn't calculated. Correlations that make electrons heavier are left out."], "values": {"plasma_frequency_eV": 2.84, "rms_fermi_velocity_1e5_m_per_s": 3.47, "resistivity_times_mean_free_path_1e-16_ohm_m2": 22.7, "lowest_plasma_frequency_eV": 2.44, "highest_plasma_frequency_eV": 3.31, "resistivity_times_mean_free_path_along_best_axis_1e-16_ohm_m2": 17.0, "resistivity_times_mean_free_path_along_worst_axis_1e-16_ohm_m2": 31.1}, "structure": {"cell": {"a": 10.752, "b": 4.177, "c": 11.597, "beta": 117.19}, "sites": [["La", "4i", 0.0522, 0, 0.3596], ["La", "4i", 0.1974, 0, 0.114], ["Pd", "4i", 0.2698, 0, 0.6833], ["Cu", "4i", 0.3768, 0, 0.4241], ["Cu", "4i", 0.4854, 0, 0.1069]], "relaxed_in": "r²SCAN", "starting_structure": "a calculated one from the Alexandria database"}, "ground_state": {"method": "r²SCAN", "program": "dft", "energy_above_hull_meV_per_atom": 42, "magnetic_order": "none"}, "notes_on_the_results": {"notes": ["The plasma frequency is 3.31 eV along b, 2.68 at 7° from [101] and 2.44 at 12° from [10−1], with a root mean square of 2.84. On their own k-mesh, these sums have 0.59 states per eV and atom at the Fermi level.", "The resistivity times λ is 17.0 × 10⁻¹⁶ Ω m² along b, 24.4 along [101] and 31.1 at 4° from [10−1], with a harmonic mean of 22.7."]}, "run_times": {"this_property": ["r²SCAN single point with band energies, 9 runs (10 atoms, 240 k-points): from 19 s (bands at 111 k-points) to 38 s (bands at 320 k-points) on 16 vCPUs (AMD EPYC), summing to 4.6 min.", "BoltzTraP2, band interpolation and Boltzmann transport, 4 runs (10 atoms, 8 bands): from 3 s (111 irreducible k-points) to 25 s (2,017 irreducible k-points) on 4 vCPUs (AMD EPYC), summing to 38 s.", "Together these used 77 vCPU-minutes."]}}